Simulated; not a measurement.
{"formula": "Sc2Bi", "space_group": "I4/mmm", "property": "magnetic ground state among collinear orders", "method": {"name": "r²SCAN", "program": "dft", "known_error": "On metals with no moment on V to Ni or in an f shell in our tests, it told rightly whether a magnet has a net moment or is an antiferromagnet in 4 of 7, gave moments to 7 of 18 that have no magnetic order, and made weak magnets' moments several times too large. Its competing phases and elements may have used any of our builds. Put on one zero, their energies agreed within 0.13 meV per atom in nine of ten, but about one magnetic run in fifty ended in another state."}, "notes": ["The moments are spins alone, and a site's is that within a sphere whose radius is about 0.4 of its atom's shortest bond.", "A label such as Sc1 counts that element's sites, in the structure's order.", "The values with spin–orbit coupling rest on a further run, with no atom moved and the spins started along c. All the others leave it out.", "The polarisation is averaged over about 0.1 eV.", "r²SCAN can give a metal moments that are too large, or that the real one lacks, and can choose the wrong order."], "caution": "Some of these results are doubtful; see the notes after them.", "values": {"magnetic_order": "ferromagnetic", "kind_of_order_is_decided_in_this_method": true, "net_moment_μB_per_formula_unit": 1.66, "magnetisation_T": 0.26, "site_moments_μB": {"Sc1": 0.67, "Sc2": 0.45, "Bi": -0.04}, "spin_polarisation_at_fermi_level_percent": 44, "with_spin_orbit": {"sizes_of_spin_moments_μB": {"Sc": {"from": 0.45, "to": 0.66}}, "net_spin_moment_μB_per_formula_unit": 1.65}, "without_it_on_the_same_k_points": {"sizes_of_spin_moments_μB": {"Sc": {"from": 0.44, "to": 0.66}}, "net_spin_moment_μB_per_formula_unit": 1.63}, "list_of_orders": [{"order": "parallel spins", "energy_meV_per_magnetic_atom": 0}, {"order": "spins opposed in none of the Sc1–Sc1 pairs at 3.06 Å, half of the Sc2–Sc2 pairs at 3.97 Å and none of the Sc1–Sc1 pairs at 4.33 Å", "energy_meV_per_magnetic_atom": 8.2}, {"order": "spins opposed in none of the Sc1–Sc1 pairs at 3.06 Å, all of the Sc2–Sc2 pairs at 3.97 Å and none of the Sc1–Sc1 pairs at 4.33 Å (0.2 to 0.6 μB on Sc)", "energy_meV_per_magnetic_atom": 16.7}]}, "structure": {"cell": {"a": 4.334, "c": 15.874}, "sites": [["Sc", "4c", 0, 0.5, 0], ["Sc", "4e", 0, 0, 0.1703], ["Bi", "4e", 0, 0, 0.3593]], "relaxed_in": "r²SCAN", "starting_structure": "a calculated one from the Open Quantum Materials Database"}, "ground_state": {"method": "r²SCAN", "program": "dft", "energy_above_hull_meV_per_atom": 29}, "notes_on_the_results": {"notes": ["By their coarse meshes of k-points, the list's energies can be several meV off.", "The crystal lies 29 meV per atom above another structure of this formula, one built by analogy with a form of Sc₂Sb, in space group P4/nmm.", "This is the lowest state found from 13 collinear starts. The list's distances and energies, per Sc, are from rougher runs with fewer k-points, on the structure relaxed from parallel spins. With the two compared states relaxed and with the full k-points, the best other state of short period (spins opposed in none of the Sc1–Sc1 pairs at 3.06 Å, all of Sc2–Sc2 at 3.97 Å and none of Sc1–Sc1 at 4.33 Å) lies 16.4 meV per Sc higher. An order that turns over less often, as with two layers up and two down, or unevenly, as with one spin in four, lies closer to parallel spins, at +8.5 meV per Sc with the full k-points, but isn't counted as the best other state. The list leaves out further states, from +32 up."]}}